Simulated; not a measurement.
{"formula": "Cu2ZnO4", "space_group": "Fd-3m", "property": "surface energy and band edges", "of": {"face": "(1 0 0)", "terminations": ["half a plane of Zn, with 2 O at 0.94 Å beneath it as cut", "half a plane of Zn, with 2 O at 0.94 Å beneath it as cut"]}, "method": {"name": "r²SCAN on a slab", "program": "dft", "known_error": "Magnets with a gap are untested, and on ten faces of other crystals ionisation energies were on average 0.8 eV too low in r²SCAN and 0.4 eV off in HSE06, and up to 1.7 and 1.1 too low."}, "notes": ["The slab was started in the crystal's magnetic order, and no other was tried at the face.", "The band edges given are the crystal's own.", "The surface stress is rough: in our test on one face of a metal, it went from 0.8 to 1.9 N/m with the mesh and the thickness.", "The moments are sizes, for each element's outermost atoms, however deep those lie. Each is within a sphere whose radius is about 0.4 of its atom's shortest bond, so a change in that bond at the face changes the value by that alone.", "The cut leaves half of one plane on each side, and a face that ends in a whole plane can have very different values.", "The cut breaks 11.7 Cu–O (1.98 Å) and 5.9 Zn–O (1.95 Å) bonds per nm², for the two new faces together.", "The slab's two sides end in the same planes, but their atoms may lie differently, so its energy and stress are their means, and any pair of numbers has one for each.", "The slab's atoms weren't shaken in DFT, so any distortion that orders the orbitals at the face may have been missed. In our tests with a U on six faces whose ions have a choice of orbitals, shaking lowered two surface energies, by 12 and 23%.", "The slab is bare and stoichiometric. A learned potential (PET-OMat) chose its cut and starting positions, from which r²SCAN relaxed it, with its middle held. A reconstruction may have been missed.", "The remaining notes are on the crystal's structure and ground state.", "A non-collinear magnetic order, of which none was calculated, may be lower.", "r²SCAN can choose the wrong magnetic order, or give one to a crystal that really has none."], "caution": "Some of these results are doubtful; see the notes after them.", "values": {"mean_surface_energy_J_per_m2": 1.27, "ionisation_energy_eV": [6.1, 6.23], "electron_affinity_eV": [5.76, 5.89], "work_function_eV": [5.86, 5.99], "mean_tensile_surface_stress_averaged_over_directions_N_per_m": 2.0, "outer_atoms_move_out_from_slab_middle_A": [{"Zn": -0.73}, {"Zn": -0.79}], "moment_within_spheres_of_topmost_atoms_μB": [{"O": 0.25, "Cu": {"least": 0.11, "greatest": 0.86}}, {"O": 0.07, "Cu": 0.03}], "their_moment_within_spheres_in_the_crystal_μB": [{"O": 0.45, "Cu": 1.03}, {"O": 0.45, "Cu": 1.03}]}, "structure": {"origin_choice": 2, "cell": {"a": 8.268}, "sites": [["Cu", "16c", 0, 0, 0], ["Zn", "8b", 0.375, 0.375, 0.375], ["O", "32e", 0.239, 0.239, 0.239]], "relaxed_in": "r²SCAN", "starting_structure": "a calculated one from the Materials Project", "slab": {"atoms": 140, "thickness_A": 20.7, "surface_cell": {"a": 5.85, "b": 11.69, "gamma": 90.0}}}, "ground_state": {"method": "r²SCAN", "program": "dft", "energy_above_hull_meV_per_atom": 0, "magnetic_order": "ferromagnetic"}, "notes_on_the_results": {"notes": ["The slab has no gap. That may be because its faces have states of their own or charge passes between them, but also because its d or f electrons have filled other orbitals than in the crystal, so all its values are doubtful.", "A calculation of the band edges in HSE06 failed.", "The surface stress isn't converged with thickness: a thinner slab gives 2.5 N/m.", "Another cut of this face gives 1.27 J/m², as the mean of its two sides.", "Another cut of this face gives 1.27 J/m².", "The remaining notes are on the crystal's structure and ground state.", "Without a U, the gap in r²SCAN of a compound with moments on an open d shell can be several times too narrow."]}, "run_times": {"this_property": ["The learned potential PET-OMat, first guess at the structure, which DFT may not use (14 atoms): 8 s on 4 vCPUs (AMD EPYC).", "The learned potential PET-OMat, screening and relaxations of candidate slabs, 4 runs: from 81 s (at most 96 atoms, 1 face) to 5.4 min (at most 96 atoms, 6 faces) on 16 vCPUs (AMD EPYC), summing to 13 min.", "r²SCAN single point, 34 runs (spin-polarised): from 19 s (42 atoms, 16 k-points, cell with vacuum) to 11 min (112 atoms, 15 k-points, cell with vacuum) on 16 vCPUs (AMD EPYC), summing to 2.0 h.", "r²SCAN single point, 3 runs (14 atoms, spin-polarised): from 26 s (200 k-points) to 42 s (210 k-points) on 4 vCPUs (AMD EPYC), summing to 1.7 min.", "r²SCAN single point, 7 runs (spin-polarised, cell with vacuum): from 9.6 min (112 atoms, 60 k-points) to 16 min (140 atoms, 60 k-points) on 32 vCPUs (AMD EPYC), summing to 86 min.", "r²SCAN relaxation in a fixed cell, 17 runs (spin-polarised, cell with vacuum): from 28 s (42 atoms, 16 k-points, 6 steps) to 12 min (140 atoms, 12 k-points, 8 steps) on 16 vCPUs (AMD EPYC), summing to 76 min.", "r²SCAN relaxation in a fixed cell, 3 runs (28 k-points, spin-polarised, cell with vacuum): from 8.2 min (112 atoms, 6 steps) to 12 min (140 atoms, 8 steps) on 32 vCPUs (AMD EPYC), summing to 29 min.", "HSE06 single point with band energies (14 atoms, 4×4×4 k-mesh, bands at 2 k-points, spin-polarised): 24 s on 16 vCPUs (AMD EPYC).", "r²SCAN single point with band energies, 2 runs (14 atoms, bands at 1 k-point, spin-polarised): 9 s (4×4×4 k-mesh) and 10 s (5×5×5 k-mesh) on 4 vCPUs (AMD EPYC).", "r²SCAN single point with band energies, 2 runs (140 atoms, spin-polarised, cell with vacuum): 9.3 min (49 k-points, bands at 16 k-points) and 11 min (15 k-points, bands at 18 k-points) on 16 vCPUs (AMD EPYC).", "HSE06 single point, 2 runs (42 atoms, 16 k-points, spin-polarised, cell with vacuum): 4.2 to 4.7 h each on 16 vCPUs (AMD EPYC).", "HSE06 single point, 3 runs (spin-polarised, cell with vacuum): from 2.2 h (84 atoms, 6 k-points) to 5.0 h (70 atoms, 8 k-points) on 32 vCPUs (AMD EPYC), summing to 12 h.", "HSE06 single point, with its SCF unconverged, 2 runs (8 k-points, spin-polarised, cell with vacuum): 13 min (70 atoms) and 21 min (84 atoms) on 32 vCPUs (AMD EPYC).", "HSE06 single point, unfinished, 2 runs (84 atoms, spin-polarised, cell with vacuum): 5.0 h (8 k-points) and 5.0 h (9 k-points) on 32 vCPUs (AMD EPYC).", "Together these used 983 vCPU-hours.", "These runs were for 8 cuts of its faces together."]}}